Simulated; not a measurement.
{"material": "Cr₃Si on In₂AsP(001)", "family": "semiconductors under one contact", "design": {"semiconductor": "In2AsP", "face": "(001)", "contact": "Cr3Si"}, "name": "Cr₃Si on In₂AsP(001)", "semiconductor": "In2AsP", "semiconductor_face": "(001)", "contact": "Cr3Si", "contact_structure": "A15", "contact_space_group": "Pm-3n", "spin": "none, so any magnetic order is left out", "terminating_element": null, "segregated_element": null, "method": "Periodic cells of alternating semiconductor and contact, each with two interfaces and its own orientation of the contact, which takes the strain. The learned potential PET-MAD chose each cell's endings and arrangement. Our DFT code then relaxed all but the semiconductor's middle in r²SCAN (PAW, 480 eV). A barrier joins r²SCAN's Fermi level to the bulk's HSE06 band edges through the electrostatic potential in that middle, with spin–orbit coupling in the valence edge. It and the interface energy are means of the cell's two interfaces. The interface energy is against the bulk semiconductor and the strained contact, whose strain energy is the learned potential's, at the chemical potentials given, which are in the middle of any range that is left free, and against the pure element for any added atoms. That with no reservoir has each cell at the potentials that favour it least, of those that the two crystals allow with the difference between the two mixed elements held as given. A relaxation has settled once its forces are under 0.12 eV/Å and the next step promises under 0.03 eV, or once they are under 0.35 eV/Å and two steps have gained under 0.03 eV.", "check_against_measurements": {"summary": "The calculated electron barriers were compared with 84 published values, for cleanly laid metals and a few silicides on 16 semiconductors, and their difference between two semiconductors under one contact was 0.42 eV off (root mean square), or 0.38 eV without two partly finished cases. Diamond, SiC, GaN and ZnO were then set aside, as their barriers had been 0.6 to 1.2 eV off in separate checks of changing the contact, and on the other eleven it was 0.30 eV off, against 0.58 eV for predicting none, with barriers that were 0.16 eV too low on average, and nearly 0.4 eV on ZnS, ZnTe and CdTe. The difference between two contacts on one III–V crystal was worse than predicting none, and so was that between two nitrides or other such compounds on Si or Ge. On Ge, counting a later comparison, six of the seven contacts that were calculated under 0.35 eV measure 0.49 to 0.60. The ordered alloys, InAs, GaSb, AlSb, AlP, BP, BAs, BeTe, CdSe, the polar faces of CdS, compound contacts on any of these but Si and Ge, hole barriers, interface energies and the effect of changing the face are unchecked.", "properties": {"electron barrier": {"bar": "missed, with an error in a change of 0.42 eV, against a bar of 0.40 and 1.50 for predicting no change, once two partly finished cases are counted", "least_change_taken_as_resolved": "0.45 eV"}}, "failed": {"a barrier's change between two contacts on one III–V crystal": "an error in a change of 0.22 eV, against a bar of 0.40 and 0.17 for predicting no change", "a barrier's change between two nitrides or other such compounds on Si or Ge": "an error in a change of 0.36 eV, against a bar of 0.40 and 0.26 for predicting no change"}}, "notes": ["with one cell, the barrier is that of the arrangement found, and another search could give a different one", "arsenic's chemical potential is against its layers as r²SCAN relaxed them, which lie much further apart than in grey arsenic", "every interface is clean and at 0 K; the search lets the outer 3 to 4 Å of each crystal mix, which for a reactive metal can take up most or all of the contact, as that may be only 11 Å thick", "the search is short and can miss the lowest arrangement, and the barriers have no image lowering or band bending", "the k-mesh is shifted to leave out the zone's centre, so states at a band's very edge aren't sampled; a negative barrier means that the Fermi level lies in the band, and its size is rough", "VASP supplied the band edges' small steps from the k-mesh to the true extrema, and the spin–orbit shift", "the two mixed elements' chemical potentials differ as the energies of formation of InAs and InP do, or as nearly as the contact allows", "In₂AsP is an ordered crystal, which stands for the alloy with equal parts"], "caution": "Some of these results are doubtful; see the notes after them.", "electron_barrier_eV": -0.09, "hole_barrier_eV": 0.84, "hse06_band_gap_eV": 0.75, "interface_energy_J_per_m2": 1.46, "interface_energy_with_no_reservoir_J_per_m2": 2.05, "values_are": "means over the cells", "cells_without_a_result": 0, "barrier_standard_error_eV": 0.33, "barrier_standard_error_is": "from the difference between a cell's two interfaces", "chemical_potentials_against_the_elements_eV": {"In": -0.37, "As": -0.39, "P": -0.37, "Cr": -0.23, "Si": -0.7}, "cells": [{"contact_face": "(100)", "contact_strains_percent": [-5.2, -5.2], "area_angstrom2": 36.1, "formula": "As10Cr41In18P12Si12", "electron_barrier_eV": -0.09, "hole_barrier_eV": 0.84, "interface_energy_J_per_m2": 1.46, "rough_electron_barriers_at_the_semiconductors_upper_and_lower_faces_from_the_field_in_its_middle_eV": [-0.42, 0.24], "k_mesh": [4, 4, 1], "largest_force_eV_per_angstrom": 0.066, "relaxation_settled": true, "thickest_mixed_layer_angstrom": 0.3, "contact_atoms": 53, "contact_atoms_over_3.6_angstrom_from_the_semiconductors": 35, "structure_from_the_learned_potential": {"lattice_angstrom": [[4.247, 4.248, 0.0], [-4.247, 4.248, 0.0], [-1.952, -1.427, 44.212]], "species": ["Cr", "Cr", "Cr", "Cr", "Si", "Si", "Cr", "Cr", "Cr", "P", "P", "Cr", "Cr", "P", "In", "In", "As", "As", "In", "In", "P", "P", "In", "In", "As", "As", "In", "In", "P", "P", "In", "In", "As", "As", "In", "In", "P", "P", "In", "In", "As", "As", "In", "In", "P", "P", "In", "In", "As", "As", "P", "Cr", "Cr", "Si", "Cr", "Cr", "Cr", "Cr", "Si", "Cr", "Cr", "Si", "Si", "Cr", "Cr", "Cr", "Cr", "Cr", "Cr", "Si", "Si", "Cr", "Cr", "Cr", "Cr", "Cr", "Cr", "Si", "Si", "Cr", "Cr", "Cr", "Cr", "Cr", "Cr", "Si", "Si", "Cr", "Cr", "Cr", "Cr", "Cr", "Cr"], "cartesian_positions_angstrom": [[-3.301, 3.533, -16.868], [2.982, 3.534, -16.865], [-1.203, 3.526, -16.831], [0.894, 3.538, -16.806], [-0.149, 5.701, -16.742], [-0.168, 1.366, -16.706], [-2.296, 5.648, -15.478], [1.98, 5.683, -15.345], [-0.119, 7.844, -14.715], [-2.109, 3.585, -14.598], [1.879, 3.499, -14.585], [-0.138, 4.711, -14.57], [-0.131, 2.335, -14.466], [0.669, 6.267, -13.191], [-0.042, 0.575, -12.181], [-0.044, 3.839, -11.916], [2.177, 4.214, -10.524], [-2.228, 4.275, -10.518], [2.157, 2.114, -8.942], [2.084, 6.361, -8.987], [0.0, 6.372, -7.501], [0.0, 2.124, -7.501], [0.0, 0.0, -6.048], [0.0, 4.248, -6.048], [2.124, 4.248, -4.501], [-2.124, 4.248, -4.501], [2.124, 2.124, -2.952], [2.124, 6.372, -2.952], [0.0, 6.372, -1.5], [0.0, 2.124, -1.5], [0.0, 0.0, -0.047], [0.0, 4.248, -0.047], [2.124, 4.248, 1.5], [-2.124, 4.248, 1.5], [2.124, 2.124, 3.048], [2.124, 6.372, 3.048], [0.0, 6.372, 4.501], [0.0, 2.124, 4.501], [0.0, 0.0, 5.954], [0.0, 4.248, 5.954], [2.124, 4.248, 7.501], [-2.124, 4.248, 7.501], [2.156, 2.125, 9.053], [2.091, 6.372, 9.008], [-0.034, 2.11, 10.452], [0.033, 6.359, 10.542], [-0.003, 4.179, 11.962], [-0.003, 0.041, 11.965], [2.177, 3.4, 13.683], [-2.069, 5.065, 13.685], [1.041, 6.353, 14.107], [0.085, 4.335, 14.732], [0.085, 8.372, 14.734], [0.016, 2.104, 15.853], [-2.096, 3.14, 15.996], [2.151, 5.315, 15.995], [-2.137, 5.292, 16.08], [2.11, 3.162, 16.08], [-0.042, 6.353, 16.094], [0.015, 4.207, 17.1], [-4.232, 4.248, 17.101], [2.138, 4.234, 18.29], [-2.109, 4.222, 18.291], [1.052, 2.104, 18.288], [1.072, 6.351, 18.287], [-1.053, 6.351, 18.332], [-1.024, 2.103, 18.257], [0.015, 4.228, 19.426], [0.014, 8.473, 19.426], [0.013, 2.103, 20.572], [0.017, 6.351, 20.578], [2.139, 5.282, 20.575], [-2.111, 5.281, 20.578], [2.136, 3.173, 20.578], [-2.109, 3.172, 20.576], [0.016, 4.226, 21.715], [0.016, 8.474, 21.716], [2.138, 4.228, 22.864], [-2.108, 4.227, 22.864], [1.07, 2.103, 22.858], [1.073, 6.351, 22.862], [-1.044, 6.351, 22.858], [-1.043, 2.102, 22.863], [0.015, 4.226, 24.011], [0.015, 8.475, 24.006], [0.007, 2.104, 25.128], [0.02, 6.35, 25.124], [2.139, 5.273, 25.168], [-2.111, 5.282, 25.141], [2.138, 3.175, 25.146], [-2.11, 3.179, 25.166], [0.019, 4.227, 26.332], [0.011, 8.474, 26.326]]}, "structure_relaxed_in_r2scan": {"lattice_angstrom": [[4.247, 4.248, 0.0], [-4.247, 4.248, 0.0], [-1.96, -1.336, 44.27]], "species": ["Cr", "Cr", "Cr", "Cr", "Si", "Si", "Cr", "Cr", "Cr", "P", "P", "Cr", "Cr", "P", "In", "In", "As", "As", "In", "In", "P", "P", "In", "In", "As", "As", "In", "In", "P", "P", "In", "In", "As", "As", "In", "In", "P", "P", "In", "In", "As", "As", "In", "In", "P", "P", "In", "In", "As", "As", "P", "Cr", "Cr", "Si", "Cr", "Cr", "Cr", "Cr", "Si", "Cr", "Cr", "Si", "Si", "Cr", "Cr", "Cr", "Cr", "Cr", "Cr", "Si", "Si", "Cr", "Cr", "Cr", "Cr", "Cr", "Cr", "Si", "Si", "Cr", "Cr", "Cr", "Cr", "Cr", "Cr", "Si", "Si", "Cr", "Cr", "Cr", "Cr", "Cr", "Cr"], "cartesian_positions_angstrom": [[-3.316, 3.447, -16.841], [3.014, 3.448, -16.836], [-1.203, 3.421, -16.817], [0.911, 3.427, -16.792], [-0.148, 5.585, -16.819], [-0.138, 1.295, -16.657], [-2.224, 5.533, -15.466], [1.96, 5.512, -15.443], [-0.13, 8.087, -14.697], [-2.107, 3.439, -14.626], [1.884, 3.396, -14.57], [-0.138, 4.693, -14.615], [-0.124, 2.285, -14.373], [0.617, 6.38, -13.283], [-0.037, 0.556, -12.116], [-0.039, 3.904, -11.952], [2.15, 4.234, -10.512], [-2.203, 4.284, -10.503], [2.156, 2.13, -8.94], [2.088, 6.374, -8.975], [0.0, 6.372, -7.501], [0.0, 2.124, -7.501], [0.0, 0.0, -6.048], [0.0, 4.248, -6.048], [2.124, 4.248, -4.501], [-2.124, 4.248, -4.501], [2.124, 2.124, -2.952], [2.124, 6.372, -2.952], [0.0, 6.372, -1.5], [0.0, 2.124, -1.5], [0.0, 0.0, -0.047], [0.0, 4.248, -0.047], [2.124, 4.248, 1.5], [-2.124, 4.248, 1.5], [2.124, 2.124, 3.048], [2.124, 6.372, 3.048], [0.0, 6.372, 4.501], [0.0, 2.124, 4.501], [0.0, 0.0, 5.954], [0.0, 4.248, 5.954], [2.124, 4.248, 7.501], [-2.124, 4.248, 7.501], [2.137, 2.122, 9.052], [2.102, 6.376, 9.024], [-0.031, 2.122, 10.479], [0.02, 6.372, 10.528], [-0.018, 4.213, 11.974], [-0.037, 0.03, 11.98], [2.156, 3.409, 13.684], [-2.096, 5.101, 13.543], [1.225, 6.377, 14.01], [0.071, 4.338, 14.761], [0.088, 8.386, 14.779], [0.025, 2.098, 15.776], [-2.096, 3.148, 16.045], [2.166, 5.251, 15.901], [-2.095, 5.221, 15.923], [2.141, 3.158, 16.078], [-0.012, 6.341, 15.998], [0.02, 4.192, 17.06], [-4.224, 4.231, 17.07], [2.143, 4.218, 18.274], [-2.104, 4.226, 18.277], [1.054, 2.09, 18.237], [1.073, 6.335, 18.246], [-1.024, 6.339, 18.284], [-1.02, 2.088, 18.227], [0.021, 4.213, 19.403], [0.018, 8.456, 19.406], [0.019, 2.09, 20.555], [0.024, 6.337, 20.571], [2.146, 5.266, 20.558], [-2.104, 5.269, 20.569], [2.142, 3.162, 20.577], [-2.102, 3.164, 20.567], [0.022, 4.211, 21.717], [0.021, 8.463, 21.715], [2.145, 4.216, 22.873], [-2.102, 4.212, 22.866], [1.068, 2.09, 22.88], [1.067, 6.336, 22.881], [-1.027, 6.337, 22.88], [-1.027, 2.088, 22.877], [0.02, 4.213, 24.044], [0.023, 8.459, 24.042], [0.017, 2.09, 25.186], [0.021, 6.335, 25.185], [2.144, 5.255, 25.215], [-2.106, 5.268, 25.17], [2.142, 3.173, 25.177], [-2.104, 3.166, 25.178], [0.036, 4.212, 26.404], [-0.002, 8.46, 26.388]]}}], "notes_on_the_results": {"notes": ["in cell 1 the two interfaces together are rich in the semiconductor's anions, as the search could choose among a face's endings and add atoms; a real contact with fewer to draw on could have another barrier", "at electron barriers under 0.10 eV the Fermi level is inside r²SCAN's own conduction band, whose electrons may hold the barrier up", "the search could add or remove atoms at the chemical potentials given, as if from a reservoir, and the interface energy includes what that gained; had the two crystals been their only source, with pure elements left over or the alloy's proportions shifted, the same cells would give 2.05 J/m², or less if those elements reacted in turn", "along (001) this ordered alloy is a stack of pure planes, and the search tried only three of each face's four endings, so which parent compound's layer meets the contact, and a surplus of up to a plane, may come from that limit or from only a slight preference"]}, "run_times": ["structure search with the learned potential PET-MAD, 2 runs (93 to 202 atoms): 621 to 924 s each on 16 vCPUs (AMD EPYC, Intel Xeon).", "r²SCAN relaxation in our DFT code (93 atoms): 310 s on 16 vCPUs (Intel Xeon).", "r²SCAN single point in our DFT code (93 atoms): 240 s on 16 vCPUs (AMD EPYC)."]}